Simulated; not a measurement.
{"formula": "Rb3Tm2PuS6", "space_group": "C2/m", "property": "magnetic ground state among collinear orders", "method": {"name": "r²SCAN+rVV10", "program": "our DFT code", "known_error": "On compounds of Ce, Yb and the actinides in our tests, it told rightly whether a magnet has a net moment or is an antiferromagnet in 29 of 41, and gave moments to 30 of 43 that have no magnetic order."}, "notes": ["The moments are spins alone, and a site's is that within a sphere whose radius is about 0.4 of its atom's shortest bond.", "Tm is calculated as trivalent, with its 4f electrons held in the core, so their moment and levels are left out. Its PAW file is pslibrary's, regenerated with an added f projector that was set by agreement with VASP.", "Tm's empty 4f level may really lie below the conduction band, and narrow the gap.", "A partly filled 5f shell has several states in r²SCAN, and a calculation can end in one that is up to 0.1 eV per atom above the lowest, with another gap and another ranking of the magnetic orders.", "The moments on plutonium are the spins alone, without the orbital moment, which opposes the spin and is usually as large or larger. The real moments on plutonium, and their order, may be quite different, or they may vanish. With five 5f electrons plutonium's real moment is about 1 μB at most, and with six it is zero, so a larger spin here doesn't mean a larger real moment.", "r²SCAN puts the filled 5f levels of plutonium too high and the empty ones too low, so the real gap may be much wider than r²SCAN's."], "caution": "Some of these results are doubtful; see the notes after them.", "values": {"magnetic_order_without_4f_moments": "ferromagnetic", "kind_of_order_is_decided_in_this_method": false, "net_moment_without_4f_moments_μB_per_formula_unit": 5.0, "magnetisation_without_4f_moments_T": 0.18, "site_moments_without_4f_moments_μB": {"Pu": 4.72}, "list_of_orders": [{"order": "spins opposed in all of the Pu–Pu pairs at 6.98 Å, half at 7.01 Å and none at 7.94 Å", "energy_meV_per_magnetic_atom": -0.4}, {"order": "spins opposed in none of the Pu–Pu pairs at 6.98 Å, all at 7.01 Å and half at 7.94 Å", "energy_meV_per_magnetic_atom": -0.3}, {"order": "spins opposed in all of the Pu–Pu pairs at 6.98 Å, half at 7.01 Å and all at 7.94 Å", "energy_meV_per_magnetic_atom": -0.3}, {"order": "spins opposed in none of the Pu–Pu pairs at 6.98 Å, all at 7.01 Å and all at 7.94 Å", "energy_meV_per_magnetic_atom": -0.2}, {"order": "parallel spins", "energy_meV_per_magnetic_atom": 0}]}, "structure": {"cell": {"a": 6.982, "b": 12.147, "c": 7.942, "beta": 107.13}, "sites": [["Rb", "2a", 0, 0, 0], ["Rb", "4g", 0, 0.3349, 0], ["Tm", "4h", 0, 0.1668, 0.5], ["Pu", "2d", 0, 0.5, 0.5], ["S", "4i", 0.2216, 0, 0.6921], ["S", "8j", 0.2351, 0.3284, 0.6926]], "relaxed_in": "r²SCAN+rVV10", "starting_structure": "a calculated one from the Alexandria database"}, "ground_state": {"method": "r²SCAN+rVV10", "program": "our DFT code", "energy_above_hull_meV_per_atom": 4}, "notes_on_the_results": {"notes": ["By their coarse meshes of k-points, the list's energies can be several meV off.", "The magnetic order is undecided, since the lowest states are too close to rank with confidence. One of them has opposed spins and no net moment, and the values are for another.", "No state is clearly lower than this one, of those found from seven collinear starts. The list's distances and energies, per Pu, are from rougher runs with fewer k-points, on the structure relaxed from parallel spins. With the full k-points, and relaxed only where that promised a gain, the best other state (spins opposed in none of the pairs at 6.98 Å, all at 7.01 Å and none at 7.94 Å) lies 0.2 meV per Pu lower. That is so slight that parallel spins are shown by convention. The gap depends on the order: in r²SCAN+rVV10 and on the same k-points, another state, with opposed spins and no net moment, has a gap that is 0.05 eV wider. The list leaves out further states, from 0.0 up.", "A further run with spin–orbit coupling gave no result, since in it the electrons did not reach self-consistency."]}}